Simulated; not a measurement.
{"formula": "CH3EuO7S", "space_group": "P4_3", "property": "band gap and magnetic moments under pressure", "method": {"name": "r²SCAN+rVV10, from cells of slightly less and more volume with the shape and atoms relaxed, at 0 K", "program": "dft", "known_error": "In our tests of r²SCAN on nine mostly stiff crystals without moments, the gap's dE/d ln V was on average 1.0 eV from the measured one and its dE/dP 7 meV per GPa, though a soft crystal's error per GPa can be many times that, and those tests say nothing of a magnet's slopes."}, "notes": ["The remaining notes are on the crystal's structure and ground state.", "r²SCAN puts Eu's filled 4f levels too high, which narrows the gap of a compound of divalent Eu or closes it, and its volume can be 5% too small. It also binds trivalent Eu too weakly, by about 0.6 eV for each Eu atom beyond its usual error, in our test against measurement.", "Beside the open 4f shell of trivalent Ce, Eu or Yb, the gap in r²SCAN+rVV10 usually opens at the 4f levels, and was 4 to 8 times too narrow in our tests on five oxides.", "r²SCAN+rVV10 can choose the wrong magnetic order, or give one to a crystal that really has none."], "caution": "The crystal's structure or ground state is in some doubt; see the notes after the results.", "structure": {"cell": {"a": 6.905, "c": 11.47}, "sites": [["Eu", "4a", 0.1214, 0.3785, 0], ["H", "4a", 0.0463, 0.8725, 0.9568], ["H", "4a", 0.179, 0.6074, 0.7776], ["H", "4a", 0.3881, 0.5523, 0.8202], ["C", "4a", 0.1303, 0.8758, 0.0379], ["S", "4a", 0.2249, 0.386, 0.3114], ["O", "4a", 0.0371, 0.8221, 0.332], ["O", "4a", 0.096, 0.3852, 0.2095], ["O", "4a", 0.1101, 0.4222, 0.4172], ["O", "4a", 0.1741, 0.7183, 0.0865], ["O", "4a", 0.1986, 0.6799, 0.5769], ["O", "4a", 0.2572, 0.5832, 0.8466], ["O", "4a", 0.3746, 0.5404, 0.2982]], "relaxed_in": "r²SCAN+rVV10", "starting_structure": "a measured one from the Crystallography Open Database"}, "values": {"gap_slope_with_pressure_meV_per_GPa": 27.5, "gap_slope_with_log_volume_eV": -1.69, "least_direct_gap_slope_with_log_volume_eV": -1.72, "log_moment_slope_with_log_volume": 0.18, "hydrostatic_bulk_modulus_GPa": 61.5}, "ground_state": {"method": "r²SCAN+rVV10", "program": "dft", "energy_above_hull_meV_per_atom": 43, "band_gap_eV": 0.44, "magnetic_order": "ferromagnetic"}, "notes_on_the_results": {"notes": ["With 2% less and more volume (steps of 0.02 in ln V), and the shape and atoms relaxed, in the same magnetic order, the pressure changes by +1.30 and −1.16 GPa, which is a bulk modulus of 61.5 GPa. Each 1% of volume changes a by 0.29% and c by 0.41%.", "The r²SCAN+rVV10 gap changes by +34 meV when squeezed and by −34 meV when stretched, so dE/d ln V is −1.69 eV and dE/dP is 27.5 meV per GPa.", "The least direct gap changes by +35 meV when squeezed and by −34 meV when stretched, so its dE/d ln V is −1.72 eV and its dE/dP is 28.0 meV per GPa.", "The integral of the spin density's size, which is 0.49 μB per atom, changes by −0.34% when squeezed and by +0.36% when stretched, so d ln m/d ln V is 0.18. The net moment doesn't change.", "The remaining notes are on the crystal's structure and ground state.", "Its Eu has a moment of about 6 μB, which marks it as trivalent, or nearly so. The real trivalent ion has no moment in its ground state, since its orbital moment, which is left out here, cancels its spin. r²SCAN+rVV10 also puts its one empty majority-spin 4f level at or just above the Fermi level, which closes any real gap or makes it far too narrow."]}, "run_times": {"this_property": ["r²SCAN+rVV10 relaxation in a fixed cell, 5 runs (52 atoms, 72 k-points, spin-polarised): from 2.2 min (4 steps) to 3.8 min (7 steps) on 16 vCPUs (AMD EPYC), summing to 15 min.", "r²SCAN+rVV10 single point with band energies, 3 runs (52 atoms, 72 k-points, spin-polarised): from 75 s to 85 s (both of those: bands at 23 k-points) on 16 vCPUs (AMD EPYC), summing to 4.0 min.", "Together these used 5.0 vCPU-hours."]}}